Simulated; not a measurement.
{"formula": "LaBO3", "space_group": "Pnma", "property": "electric field gradients and quadrupole couplings", "method": {"name": "r²SCAN", "program": "dft", "known_error": "In our tests on 74 crystals, 83 quadrupole couplings of various elements lay typically 10% from the measured ones, and within 25% four times in five, though small ones can be far off."}, "notes": ["The gradients are for atoms at rest. Vzz is the tensor's principal value of largest size. A coupling is the size of eQVzz/h, for the isotope's tabulated quadrupole moment Q (Stone, IAEA, INDC(NDS)-0833, 2021). A site's number counts its element's sites in the structure's order.", "The remaining notes are on the crystal's structure and ground state.", "The gap in r²SCAN is typically 20 to 30% too narrow, by our tests."], "values": {"sites": {"La": {"Vzz_1e21_V_per_m2": -5.44, "asymmetry": 0.56, "isotope": "139La", "quadrupole_coupling_size_MHz": 27.1, "highest_NQR_line_MHz": 5.61}, "B": {"Vzz_1e21_V_per_m2": 2.7, "asymmetry": 0.04, "Vzz_axis": "along a", "isotope": "11B", "quadrupole_coupling_size_MHz": 2.65, "highest_NQR_line_MHz": 1.33}, "O1": {"Vzz_1e21_V_per_m2": -4.37, "asymmetry": 0.72, "isotope": "17O", "quadrupole_coupling_size_MHz": 2.7, "highest_NQR_line_MHz": 0.75}, "O2": {"Vzz_1e21_V_per_m2": -4.04, "asymmetry": 0.74, "isotope": "17O", "quadrupole_coupling_size_MHz": 2.5, "highest_NQR_line_MHz": 0.69}}}, "structure": {"cell": {"a": 5.868, "b": 5.116, "c": 8.261}, "sites": [["La", "4c", 0.2435, 0.25, 0.0845], ["B", "4c", 0.0826, 0.25, 0.7393], ["O", "4c", 0.096, 0.25, 0.5739], ["O", "8d", 0.0868, 0.0183, 0.8234]], "relaxed_in": "r²SCAN", "starting_structure": "a measured one from the Crystallography Open Database"}, "ground_state": {"method": "r²SCAN", "program": "dft", "energy_above_hull_meV_per_atom": 0, "magnetic_order": "none"}, "notes_on_the_results": {"notes": ["By Löwdin's projections, B's p orbital along the axis of Vzz holds 0.55 electrons, and the two across it 0.66 each on average. These counts move charge from anions to cations, so they compare only between sites with like neighbours, and to about 0.03 electron. So small an imbalance says little about the gradient."]}, "run_times": {"this_property": ["r²SCAN single point with electric field gradients (20 atoms, 180 k-points): 12 s on 4 vCPUs (AMD EPYC).", "r²SCAN single point (20 atoms, 180 k-points): 17 s on 4 vCPUs (AMD EPYC).", "Together these used 1.9 vCPU-minutes."]}}